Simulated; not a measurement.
{"formula": "MgCoF6", "space_group": "R-3", "property": "magnetic ground state among collinear orders", "method": {"name": "r²SCAN+U (U = 2.3 eV on Co)", "program": "dft", "known_error": "On oxides and halides with a U in our tests, it told rightly whether a magnet has a net moment or is an antiferromagnet in 158 of 184, missed measured ordered moments by 0.3 μB on average, and gave an order to 10 of 11 that really have none. Its competing phases and elements may have used one too. Put on one zero, their energies agreed within 0.13 meV per atom in nine of ten, but about one magnetic run in fifty ended in another state."}, "notes": ["The moments are spins alone, and a site's is that within a sphere whose radius is about 0.4 of its atom's shortest bond.", "In our tests on five chlorides and bromides, the gap in r²SCAN with a U was up to 1.5 eV too narrow. We have tested no fluoride, whose gap may be several eV too narrow."], "caution": "Some of these results are doubtful; see the notes after them.", "values": {"magnetic_order": "antiferromagnetic", "kind_of_order_is_decided_in_this_method": false, "net_moment_μB_per_formula_unit": 0.0, "site_moments_μB": {"Co": [0.88, -0.88]}, "list_of_orders": [{"order": "the ground state's order (spins opposed in 2/3 of the Co–Co pairs at 4.89 Å and 2/3 at 5.16 Å)", "energy_meV_per_magnetic_atom": -0.4}, {"order": "spins opposed in 2/3 of the Co–Co pairs at 4.89 Å and 1/3 at 5.16 Å", "energy_meV_per_magnetic_atom": -0.4}, {"order": "spins opposed in none of the Co–Co pairs at 4.89 Å and all at 5.16 Å", "energy_meV_per_magnetic_atom": -0.2}, {"order": "parallel spins", "energy_meV_per_magnetic_atom": 0}]}, "structure": {"cell": {"a": 4.889, "c": 12.969}, "sites": [["Mg", "3a", 0, 0, 0], ["Co", "3b", 0, 0, 0.5], ["F", "18f", 0.0223, 0.382, 0.2456]], "relaxed_in": "r²SCAN+U (U = 2.3 eV on Co)", "starting_structure": "a calculated one from the Materials Project"}, "ground_state": {"method": "r²SCAN+U", "program": "dft", "energy_above_hull_meV_per_atom": 0}, "notes_on_the_results": {"notes": ["By their coarse meshes of k-points, the list's energies can be several meV off.", "The lowest orders that were compared lie within 1 meV per magnetic atom of each other, so in this method the crystal would order only below about 10 K, if at all, unless other pairs of spins couple more strongly.", "The magnetic order is undecided, since the lowest states are too close to rank with confidence. One of them has a net moment of 1.0 μB per formula unit, and the values are for another. Spins are opposed in 2/3 of the Co–Co pairs at 4.89 Å and in 2/3 at 5.16 Å. The spins form alternating (012) layers, 3.5 Å apart.", "This is the lowest state found from nine collinear starts. The list's distances and energies, per Co, are from rougher runs with fewer k-points, on the structure relaxed from parallel spins. With the full k-points, and relaxed only where that promised a gain, this state lies 0.4 meV per Co below parallel spins. Relaxing this order promised next to no gain, so its structure is the one to which the parallel start relaxed. The gap depends on the order: in r²SCAN+U and on the same k-points, another state, with a net moment of 1.0 μB per formula unit, has a gap that is 0.16 eV narrower. The list leaves out the state without moments, which lies at +710.", "The electrons with a U may settle in several states, and this is the lowest that a search found in this cell. With parallel spins, the high-spin state, with moments of up to 3.4 μB, lies 31 meV per atom higher."]}}